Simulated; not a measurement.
{"formula": "Co2TiSi", "space_group": "Fm-3m", "property": "relaxed structure and ground state", "method": {"name": "r²SCANh", "program": "dft", "in_general": "The crystal is relaxed with density functional theory in a plane-wave PAW code, using r²SCANh, a hybrid of r²SCAN with a tenth of exact exchange, with spin. DFT starts from a learned potential's guess (PET-MAD or PET-OMat) where that lies near the starting structure, and from the starting structure too where the guess goes far. A few collinear magnetic orders are tried wherever a moment survives, and the relaxation keeps the starting symmetry unless such an order lowers it. All this is at 0 K, for perfectly ordered crystals, without zero-point energy, spin–orbit coupling, a Hubbard U or long-range dispersion forces. Here r²SCAN relaxes each crystal first and searches its magnetic orders. r²SCANh then relaxes it again on a coarser k-mesh, and its energy is corrected to the usual mesh by the change that r²SCAN shows between the two. That leaves an error of about 2 meV per atom in an insulator, and up to 20 in a metal. Where both functionals give a crystal no moments and a gap of over 0.15 eV, and r²SCAN shows that the coarser mesh displaces its structure, that is corrected in the same way.", "caveats": ["In a magnetic alloy or element, r²SCANh has several states of the d orbitals, and one of lower symmetry may lie below this one. In our tests in HSE06 one did in four of eight such metals, by 0.04 to 0.21 eV per atom. Opposed spins can themselves lower the symmetry and reach such a state, so the difference between the two orders may be off by as much.", "The hcp Co that was compared keeps the crystal's symmetry. In our tests in HSE06, a state of its d orbitals with lower symmetry lay up to 0.11 eV per atom below that, though still above fcc Co."]}, "notes": ["In a magnetic alloy or element, r²SCANh has several states of the d orbitals, and one of lower symmetry may lie below this one. In our tests in HSE06 one did in four of eight such metals, by 0.04 to 0.21 eV per atom. Opposed spins can themselves lower the symmetry and reach such a state, so the difference between the two orders may be off by as much.", "r²SCANh began from r²SCAN's result, and ran on a coarser k-mesh. Its energy is corrected to the usual mesh by the change that r²SCAN shows between the two, which in a metal leaves it uncertain by 5 to 20 meV per atom.", "The hcp Co that was compared keeps the crystal's symmetry. In our tests in HSE06, a state of its d orbitals with lower symmetry lay up to 0.11 eV per atom below that, though still above fcc Co."], "structure": {"cell": {"a": 5.713}, "sites": [["Co", "8c", 0.25, 0.25, 0.25], ["Ti", "4a", 0, 0, 0], ["Si", "4b", 0.5, 0.5, 0.5]], "relaxed_in": "r²SCANh", "starting_structure": "a calculated one from the Materials Project", "before_relaxation": {"space_group": "Fm-3m", "cell": {"a": 5.716}, "sites": [["Co", "8c", 0.25, 0.25, 0.25], ["Ti", "4a", 0, 0, 0], ["Si", "4b", 0.5, 0.5, 0.5]]}}, "values": {"volume_Å3_per_atom": 11.65, "density_g_per_cm3": 6.91, "band_gap_eV": 0.0, "magnetic_order": "ferromagnetic", "net_spin_moment_μB_per_formula_unit": 2.0, "largest_atomic_spin_moment_μB": 1.31}, "notes_on_the_results": {"notes": ["Relaxed Co₂TiSi: space group Fm-3m, 4 atoms in the primitive cell, 11.65 Å³ per atom, 6.91 g/cm³", "Neighbours: Co has 4 Ti at 2.47 Å, 4 Si at 2.47 Å and 6 Co at 2.86 Å. Ti has 8 Co at 2.47 Å and 6 Si at 2.86 Å. Si has 8 Co at 2.47 Å and 6 Ti at 2.86 Å.", "Formation energy: −0.708 eV per atom, from ferromagnetic fcc Co (space group Fm-3m; r²SCANh puts this form 136 meV per atom lower than hcp Co), hcp Ti (space group P6_3/mmc) and Si (space group Fd-3m).", "Magnetism: ferromagnetic, with a net moment of 2.00 μB per formula unit (μ₀M = 0.500 T). The moments within atomic spheres, whose radii are about 0.4 of each atom's shortest bond and so grow with it, are Co 1.31, Ti −0.27 μB. The opposed moments on Ti are too small to count in the order's name, and over 0.5 μB they would make it ferrimagnetic. r²SCAN searched the magnetic orders from eight collinear starts, and its best with opposed spins was then relaxed in r²SCANh too. In r²SCANh that lies 160 meV per Co above parallel spins, give or take 40 on these k-meshes. In r²SCAN itself, the best order with opposed spins lies 144 meV per Co above parallel spins.", "r²SCAN had relaxed the crystal to 11.66 Å³ per atom.", "Band gap (r²SCANh): none, so it is a metal."]}, "run_times": {"this_calculation": ["r²SCAN single point, 15 runs: from 3 s (4 atoms, 9×9×9 k-mesh, light settings) to 26 s (8 atoms, 864 k-points, spin-polarised) on 4 vCPUs, summing to 2.9 min.", "r²SCAN relaxation (4 atoms, 9×9×9 k-mesh, spin-polarised, 4 steps): 7 s on 4 vCPUs (AMD EPYC).", "r²SCAN relaxation, 4 runs (spin-polarised): from 6 s (4 atoms, 17×17×17 k-mesh, 4 steps) to 10 s (8 atoms, 864 k-points, 5 steps) on 16 vCPUs, summing to 31 s.", "r²SCAN single point (4 atoms, 9×9×9 k-mesh, spin-polarised, light settings): 6 s on 4 vCPUs (AMD EPYC).", "r²SCANh single point, 6 runs (spin-polarised): from 31 s (4 atoms, 8×8×8 k-mesh) to 3.4 min (8 atoms, 256 k-points) on 16 vCPUs, summing to 8.8 min.", "r²SCANh relaxation, 2 runs (spin-polarised): 83 s (4 atoms, 8×8×8 k-mesh, 3 steps) and 11 min (8 atoms, 256 k-points, 5 steps) on 16 vCPUs.", "Together these used 6.1 vCPU-hours."]}}